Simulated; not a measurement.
{"formula": "CoAsO4", "space_group": "I4_1md", "property": "Seebeck coefficient against doping and temperature", "of": {"carriers": "holes"}, "method": {"name": "Boltzmann equation at a constant relaxation time, on HSE06's bands with spin–orbit coupling, as our own script fitted them to its levels and r²SCAN's", "program": "The DFT code and BoltzTraP2 26.3.1", "known_error": "In our only tests with gaps over 1 eV in r²SCAN, on three oxides and TiCoSb, whose gaps reach 2.2 eV, it fell short of all 14 measured coefficients, typically by a third."}, "notes": ["BoltzTraP2 interpolated the bands from 138 k-points that symmetry leaves distinct, and misses further points near the edges by about 1 meV.", "Each mass is that of one parabolic band with as many holes and the same conductivity or Seebeck coefficient.", "The values without an axis are for grains of all orientations side by side.", "While one sign of carrier conducts, the coefficient depends on how the relaxation time changes with energy, and not on its length. The second set of values has scattering in proportion to the density of states, which in doped crystals missed measurements by more, nearly always falling short, and sometimes had the wrong sign.", "Doping only moves the Fermi level in the static crystal's bands, which is crude at 10²¹ per cm³. Phonon drag and polarons are left out, and whether the crystal can be so doped or so heated isn't calculated.", "The remaining notes are on the crystal's structure and ground state.", "In a compound of low-spin Fe, Co or Ni without moments, the gap in r²SCAN+U can be too wide as well as too narrow."], "caution": "Some of these results are doubtful; see the notes after them.", "structure": {"cell": {"a": 6.149, "c": 5.677}, "sites": [["Co", "4a", 0, 0, 0], ["As", "4a", 0, 0, 0.4877], ["O", "8b", 0, 0.1908, 0.7369], ["O", "8b", 0, 0.1927, 0.2533]], "relaxed_in": "r²SCAN+U (U = 2.3 eV on Co)", "starting_structure": "a calculated one from the Alexandria database"}, "values": {"net_doping_per_cm3": [1e+18, 1e+19, 1e+20, 1e+21], "seebeck_coefficient_microvolt_per_K": {"300 K": [742, 544, 349, 177], "600 K": [848, 649, 452, 259], "900 K": [884, 686, 488, 290]}, "seebeck_coefficient_with_scattering_by_density_of_states_microvolt_per_K": {"300 K": [652, 454, 260, 90], "600 K": [771, 573, 376, 190], "900 K": [836, 638, 440, 248]}, "seebeck_coefficient_by_axis_microvolt_per_K": {"a": {"300 K": [746, 548, 353, 181], "600 K": [850, 651, 453, 260], "900 K": [884, 686, 488, 290]}, "c": {"300 K": [731, 533, 338, 165], "600 K": [842, 643, 446, 254], "900 K": [884, 685, 487, 290]}}, "conductivity_over_relaxation_time_1e18_per_ohm_m_s": {"300 K": [0.0066, 0.066, 0.65, 5.8], "600 K": [0.0048, 0.048, 0.48, 4.6], "900 K": [0.0039, 0.039, 0.38, 3.7]}, "conductivity_over_relaxation_time_by_axis_1e18_per_ohm_m_s": {"a": {"300 K": [0.0074, 0.074, 0.73, 6.6], "600 K": [0.0055, 0.055, 0.55, 5.3], "900 K": [0.0044, 0.044, 0.44, 4.3]}, "c": {"300 K": [0.005, 0.05, 0.49, 4.2], "600 K": [0.0034, 0.034, 0.34, 3.2], "900 K": [0.0027, 0.027, 0.27, 2.6]}}, "fermi_level_below_the_valence_band_top_eV": {"300 K": [-0.15, -0.1, -0.03, 0.04], "600 K": [-0.38, -0.26, -0.14, -0.02], "900 K": [-0.63, -0.45, -0.27, -0.09]}, "conductivity_mass_in_electron_masses": {"300 K": [4.3, 4.3, 4.3, 4.9], "600 K": [5.8, 5.8, 5.9, 6.1], "900 K": [7.3, 7.3, 7.3, 7.6]}, "seebeck_mass_in_electron_masses": {"300 K": [6.9, 6.9, 7.0, 7.8], "600 K": [7.8, 7.8, 7.8, 7.9], "900 K": [6.9, 6.9, 6.9, 6.8]}, "highest_power_factor_over_relaxation_time_1e10_W_per_m_K2_s": {"300 K": 18, "600 K": 31, "900 K": 31}, "doping_at_that_power_factor_per_cm3": {"300 K": 1e+21, "600 K": 1e+21, "900 K": 1e+21}, "seebeck_coefficient_at_that_power_factor_microvolt_per_K": {"300 K": 177, "600 K": 259, "900 K": 290}, "gap_of_these_bands_eV": 3.26}, "ground_state": {"method": "r²SCAN+U", "program": "dft", "energy_above_hull_meV_per_atom": 29, "magnetic_order": "none"}, "notes_on_the_results": {"notes": ["The bands are r²SCAN's, corrected by a fit to HSE06's own levels at 58 k-points. Near the edges the fit misses a point that is left out of it by about 17 meV, on average.", "The bands have a gap of 3.26 eV, against a gap of 1.15 eV in r²SCAN with spin–orbit coupling.", "Within 0.3 eV of their top, the valence bands have maxima at a point near k = (0.01, 0, 0.73) (2 valleys), at the zone-boundary point k = (1, 0, 0) (one valley, in one spin–orbit branch, 0.09 eV lower) and at Γ (one valley, in one spin–orbit branch, 0.22 eV lower). Here k is in the reciprocal axes of the conventional cell. Near the valence band's top the fit misses one of HSE06's own levels by 153 meV, so a valley there may be only the fit's, and the holes' masses and coefficients may be well off. Valleys with a barrier of under 15 meV between them count as one. Where the coupling parts the spins, a valley that is named for a point may lie beside it.", "The highest power factor is sought among the dopings of 10¹⁷ to 10²¹ per cm³ that give the coefficient the carriers' own sign, and leave the Fermi level within 0.5 eV of the gap. At 300, 600 and 900 K it is still rising at one of those limits.", "The remaining notes are on the crystal's structure and ground state.", "Learned potentials relaxed some other structures of this formula and put them higher, and DFT didn't calculate them, so one may still be lower."]}, "run_times": {"this_property": ["r²SCAN single point, 2 runs (12 atoms): 8 s (5×5×5 k-mesh) and 11 s (7×7×7 k-mesh) on 4 vCPUs (AMD EPYC).", "r²SCAN single point with band energies, 3 runs (12 atoms, 5×5×5 k-mesh): from 12 s (bands at 24 k-points) to 17 s (bands at 61 k-points) on 4 vCPUs (AMD EPYC), summing to 44 s.", "r²SCAN+SOC single point with band energies, 5 runs (12 atoms, 5×5×5 k-mesh): from 6 s (bands at 22 k-points) to 21 s (bands at 94 k-points) on 16 vCPUs, summing to 58 s.", "r²SCAN+SOC single point with band energies (12 atoms, 5×5×5 k-mesh, bands at 9 k-points): 48 s on 4 vCPUs (Intel Xeon).", "Gaussian-process model of a hybrid's correction to the bands, 4 runs: 1 to 3 s each on 4 vCPUs (AMD EPYC), summing to 8 s.", "HSE06+SOC single point with band energies, 3 runs (12 atoms, 32 k-points, light settings): from 1.9 min to 2.6 min (both of those: bands at 15 k-points) on 16 vCPUs (Intel Xeon), summing to 6.6 min.", "BoltzTraP2, band interpolation and Boltzmann transport (12 atoms, 20 bands, 138 irreducible k-points): 13 s on 4 vCPUs (AMD EPYC).", "BoltzTraP2, band interpolation and search for valleys (12 atoms, 20 bands, 138 irreducible k-points): 3 s on 4 vCPUs (AMD EPYC).", "Together these used 2.2 vCPU-hours."]}}